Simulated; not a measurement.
{"formula": "C14H9IN4O2", "space_group": "P2_1", "property": "effective masses", "method": {"name": "r²SCAN+rVV10 without spin–orbit coupling or phonons, as the bare bands' conductivity masses, averaged over each edge's carriers at 300 K", "program": "The DFT code and BoltzTraP2 26.3.1", "known_error": "We have no test on crystals of molecules or on bands as narrow as its electrons', whose masses depend strongly on the functional, and whose real carriers often hop as small polarons."}, "notes": ["A carrier's mass is the harmonic mean over directions.", "The distance to the next band is the least at one k-point, among the states within 0.1 eV of the edge.", "A density-of-states mass gives the effective density of states at 300 K, and can lie under the conductivity mass where a band isn't parabolic.", "Spin–orbit coupling on its heavy atoms can change the masses markedly.", "Values are capped at 50 mₑ. A heavier mass is only rough, and the interpolation's noise can make it far too light.", "Coordinates of k are in the reciprocal axes of the conventional cell."], "caution": "The crystal's structure or ground state is in some doubt; see the notes after the results.", "values": {"electron_mass_mₑ": 16, "electron_masses_by_direction_mₑ": {"along b": 8.2, "at 5° from the normal to the bc plane": 22, "at 5° from c": "over 50"}, "electron_density_of_states_mass_mₑ": 8.4, "effective_density_of_conduction_states_at_300_K_per_cm3": 6.1e+20, "conduction_bottom_at": "zone-boundary point k = (0.5, 0, 0)", "distance_to_the_next_conduction_band_eV": 0.0, "hole_mass_mₑ": 2.6, "hole_masses_by_direction_mₑ": {"along b": 1.2, "at 9° from [10−1]": 4.3, "at 28° from [101]": 7.6}, "hole_density_of_states_mass_mₑ": 3.0, "effective_density_of_valence_states_at_300_K_per_cm3": 1.3e+20, "valence_top_at": "zone-boundary point k = (0.5, 0, −0.5)", "distance_to_the_next_valence_band_eV": 0.28}, "structure": {"cell": {"a": 5.457, "b": 10.958, "c": 11.005, "beta": 95.35}, "sites": [["C", "2a", -0.0034, 0, 0.0172], ["C", "2a", 0.0283, 0.6758, 0.4817], ["C", "2a", 0.0542, 0.4499, 0.0982], ["C", "2a", 0.0387, 0.304, 0.696], ["C", "2a", 0.0905, 0.7112, 0.3676], ["C", "2a", 0.0801, 0.1628, 0.2498], ["C", "2a", 0.0965, 0.9776, 0.8106], ["C", "2a", 0.1562, 0.2368, 0.4643], ["C", "2a", 0.1935, 0.0809, 0.0438], ["C", "2a", 0.2271, 0.3642, 0.6447], ["C", "2a", 0.2434, 0.1265, 0.1684], ["C", "2a", 0.2804, 0.3324, 0.5278], ["C", "2a", 0.2866, 0.061, 0.8331], ["C", "2a", 0.3308, 0.1144, 0.9475], ["H", "2a", -0.0082, 0.329, 0.7861], ["H", "2a", 0.0636, 0.9373, 0.7206], ["H", "2a", 0.1183, 0.6701, 0.7585], ["H", "2a", 0.12, 0.4779, 0.9112], ["H", "2a", 0.119, 0.5998, 0.5298], ["H", "2a", 0.2099, 0.3891, 0.1161], ["H", "2a", 0.236, 0.6636, 0.3265], ["H", "2a", 0.3293, 0.4377, 0.6919], ["H", "2a", 0.3972, 0.0856, 0.7603], ["O", "2a", 0.3665, 0.9483, 0.4654], ["O", "2a", 0.4058, 0.4362, 0.3627], ["N", "2a", 0.225, 0.1956, 0.351], ["N", "2a", 0.4552, 0.4098, 0.4705], ["N", "2a", 0.4655, 0.1785, 0.3351], ["N", "2a", 0.4758, 0.137, 0.2255], ["I", "2a", 0.4125, 0.7584, 0.0374]], "relaxed_in": "r²SCAN+rVV10", "starting_structure": "a measured one from the Crystallography Open Database"}, "ground_state": {"method": "r²SCAN+rVV10", "program": "dft", "energy_above_hull_meV_per_atom": 423, "magnetic_order": "none"}, "notes_on_the_results": {"notes": ["Electrons, whose edge lies at the zone-boundary point k = (0.5, 0, 0): 8.20 mₑ along b, 22.2 at 5° from the normal to the bc plane and 59 at 5° from c, with a harmonic mean of 16.3. Their density-of-states mass, with all bands and valleys, is 8.35 mₑ. At the edge's own wavevector, the next band lies 0.12 eV higher. Among the states within 0.1 eV of the edge, that vertical distance falls to zero.", "The remaining notes are on the crystal's structure and ground state.", "Its volume ends 6% smaller than in the measured structure from which it began. The calculation leaves out thermal and zero-point expansion.", "In our tests on crystals of molecules, so narrow a gap in r²SCAN+rVV10 was typically 25 to 40% narrower than HSE06's, which may itself be too narrow."]}, "run_times": {"this_property": ["r²SCAN+rVV10 single point with band energies, 6 runs (60 atoms, 16 k-points): from 14 s (bands at 30 k-points) to 1.8 min (bands at 320 k-points) on 16 vCPUs (AMD EPYC), summing to 5.7 min.", "BoltzTraP2, band interpolation and Boltzmann transport (60 atoms, 4 bands, 520 irreducible k-points): 8 s on 4 vCPUs (Intel Xeon).", "Together these used 91 vCPU-minutes."]}}